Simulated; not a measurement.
{"formula": "RbNaPb2I6", "space_group": "R3", "property": "electric field gradients and quadrupole couplings", "method": {"name": "r²SCAN+rVV10", "program": "dft", "known_error": "In our tests on 74 crystals, 83 quadrupole couplings of various elements lay typically 10% from the measured ones, and within 25% four times in five, though small ones can be far off."}, "notes": ["The gradients are for atoms at rest. Vzz is the tensor's principal value of largest size. A coupling is the size of eQVzz/h, for the isotope's tabulated quadrupole moment Q (Stone, IAEA, INDC(NDS)-0833, 2021). A site's number counts its element's sites in the structure's order.", "Spin–orbit coupling is left out, which can move the gradients at and beside Pb and I. In our tests it moved some heavy elements' by next to nothing, and Bi's in Bi₂Se₃ by over half.", "We haven't compared a gradient at Pb1 and Pb2 with measurement, so the known error doesn't cover it.", "The remaining notes are on the crystal's structure and ground state.", "Without spin–orbit coupling, the gap in r²SCAN+rVV10 of a halide of Tl or Pb is typically about 10% too narrow.", "With spin–orbit coupling a gap in r²SCAN+rVV10 is usually too narrow, so it needn't be nearer the real one than the gap without."], "structure": {"cell": {"a": 8.331, "c": 21.99}, "sites": [["Rb", "3a", 0, 0, 0], ["Na", "3a", 0, 0, 0.483], ["Pb", "3a", 0, 0, 0.2882], ["Pb", "3a", 0, 0, 0.7979], ["I", "9b", 0.0078, 0.3493, 0.5494], ["I", "9b", 0.0144, 0.6081, 0.052]], "relaxed_in": "r²SCAN+rVV10", "starting_structure": "a calculated one from the Alexandria database"}, "values": {"sites": {"Rb": {"Vzz_1e21_V_per_m2": 1.88, "asymmetry": 0.0, "isotope": "87Rb", "quadrupole_coupling_size_MHz": 6.08, "highest_NQR_line_MHz": 3.04}, "Na": {"Vzz_1e21_V_per_m2": 0.079, "asymmetry": 0.0, "isotope": "23Na", "quadrupole_coupling_size_MHz": 0.198, "highest_NQR_line_MHz": 0.099}, "Pb1": {"Vzz_1e21_V_per_m2": 1.09, "asymmetry": 0.0}, "Pb2": {"Vzz_1e21_V_per_m2": 0.36, "asymmetry": 0.0}, "I1": {"Vzz_1e21_V_per_m2": 24.3, "asymmetry": 0.64, "Vzz_axis": "at 19° to its shortest bond (to Pb)", "isotope": "127I", "quadrupole_coupling_size_MHz": 404, "highest_NQR_line_MHz": 113}, "I2": {"Vzz_1e21_V_per_m2": 30.9, "asymmetry": 0.07, "Vzz_axis": "at 14° to its shortest bond (to Pb)", "isotope": "127I", "quadrupole_coupling_size_MHz": 514, "highest_NQR_line_MHz": 154}}}, "ground_state": {"method": "r²SCAN+rVV10", "program": "dft", "energy_above_hull_meV_per_atom": 53, "magnetic_order": "none"}, "notes_on_the_results": {"notes": ["By Löwdin's projections, I1's p orbital along the axis of Vzz holds 1.66 electrons, and the two across it 1.89 each on average; I2's p orbital along the axis of Vzz holds 1.63 electrons, and the two across it 1.91 each on average. These counts move charge from anions to cations, so they compare only between sites with like neighbours, and to about 0.03 electron. In our tests such counts followed large changes of a gradient, but not always those of about 10%."]}, "run_times": {"this_property": ["r²SCAN+rVV10 single point with electric field gradients (10 atoms, 98 k-points): 52 s on 4 vCPUs (Intel Xeon).", "r²SCAN+rVV10 single point (10 atoms, 98 k-points): 70 s on 4 vCPUs (Intel Xeon).", "Together these used 8.1 vCPU-minutes."]}}